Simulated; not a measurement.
{"formula": "MgCd(CO3)2", "space_group": "R-3", "property": "band gap", "method": {"name": "HSE06, without phonons or spin–orbit coupling, but for the values that name the coupling", "program": "dft", "known_error": "In our tests on crystals other than halides to which it gave 4 to 6 eV, HSE06 missed 14 measured band gaps by 0.4 eV on average, nearly always too narrow, and 28 edges of absorption by as much, either way."}, "notes": ["Coordinates of k are in the reciprocal axes of the conventional cell."], "values": {"band_gap_eV": 5.69, "gap_type": "indirect", "valence_top_at": "zone-boundary point k = (0.5, 0, 0.5)", "conduction_bottom_at": "Γ", "least_direct_gap_eV": 6.51, "least_direct_gap_at": "Γ", "band_gap_with_spin_orbit_eV": 5.69}, "structure": {"cell": {"a": 4.787, "c": 15.572}, "sites": [["Mg", "3a", 0, 0, 0], ["Cd", "3b", 0, 0, 0.5], ["C", "6c", 0, 0, 0.2553], ["O", "18f", 0.0285, 0.2815, 0.7452]], "relaxed_in": "r²SCAN", "starting_structure": "a calculated one from the Materials Project"}, "ground_state": {"method": "r²SCAN", "program": "dft", "energy_above_hull_meV_per_atom": 0, "band_gap_eV": 4.42, "magnetic_order": "none"}, "notes_on_the_results": {"notes": ["Spin–orbit coupling doesn't change the gap in r²SCAN on this structure, and so is taken not to change HSE06's."]}, "run_times": {"this_property": ["HSE06 single point with band energies (10 atoms, 4×4×4 k-mesh, bands at 2 k-points): 8 s on 16 vCPUs (AMD EPYC).", "r²SCAN+SOC single point with band energies (10 atoms, 100 k-points, with a search for the band edges over many further k-points): 8 s on 16 vCPUs (Intel Xeon).", "Together these used 4.3 vCPU-minutes.", "Of these, the runs added for a study of the band edges with spin–orbit coupling (methods run: r²SCAN+SOC) used 2.1 vCPU-minutes.", "A calculation may also rest on runs that weren't added for it."]}}